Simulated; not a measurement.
{"formula": "Pm6US12", "space_group": "R-3", "property": "relaxed structure and formation energy", "method": {"name": "r²SCAN+rVV10", "program": "our DFT code", "known_error": "On compounds of Pa to Cm in our tests, with or without rVV10, it missed over 50 measured formation enthalpies by 0.07 to 0.08 eV per atom and 147 volumes by 2.2% on average. Its competing phases and elements may have used any of our builds. Put on one zero, their energies agreed within 0.13 meV per atom in nine of ten, but about one magnetic run in fifty ended in another state."}, "notes": ["A learned potential took the relaxation's first steps, and DFT finished it. No distortion of lower symmetry was looked for, except any that an order of spins or orbitals brings, so the crystal may be unstable against one.", "The values with spin–orbit coupling rest on a further run, with no atom moved. All the others leave it out. With Pa to Cm we haven't tested the coupling's effect on the formation energy against measurement, and it can differ much between functionals and between programs.", "The hull is built from a list of measured and predicted phases of these elements, in the same method. Most of those were relaxed by a learned potential and then loosely by DFT, which in a few left the potential's cell as it was.", "The density takes Pm's mass number as 145.", "A label such as S1 counts that element's sites, in the structure's order.", "Our list of phases has no other structure of this formula, so none was compared.", "Pm is calculated as trivalent, with its 4f electrons held in the core, so their moment and levels are left out. Its PAW file is pslibrary's, regenerated with an added f projector that was set by agreement with VASP.", "Holding 4f in the core leaves false steps in formation energy from one lanthanide to the next. The energy above the hull mostly cancels these steps. A frozen 4f shell overstates the lanthanides' contraction. In our r²SCAN tests against measured cells, insulators' volumes were typically 2% too large with Pr or Nd and 1 to 2% too small with Dy to Tm, against 0.5% too large with Y, La or Lu.", "In our tests on compounds of Th, Pa and U, spin–orbit coupling's change in the formation energy was up to 0.08 eV per atom more positive in VASP than in our DFT code.", "With spin–orbit coupling a gap in r²SCAN+rVV10 is usually too narrow, so it needn't be nearer the real one than the gap without.", "Its values with spin–orbit coupling are our DFT code's without it, plus the changes that VASP finds in r²SCAN, since our DFT code can't add it with our PAW files that hold 4f electrons in the core."], "caution": "Some of these results are doubtful; see the notes after them.", "values": {"formation_energy_eV_per_atom": -2.154, "energy_above_hull_meV_per_atom": 76, "band_gap_eV": 0.86, "gap_is_direct": false, "least_direct_gap_eV": 0.87, "density_g_per_cm3": 5.1, "volume_Å3_per_atom": 25.58, "magnetic_order_without_4f_moments": "none", "formation_energy_with_spin_orbit_eV_per_atom": -2.146, "band_gap_with_spin_orbit_eV": 0.68, "least_direct_gap_with_spin_orbit_eV": 0.7, "dimensions_of_bonding": 3, "is_polar": false, "nearest_neighbours_Å": {"U–S": 2.55, "Pm–S": 2.74}, "neighbours": {"Pm": "7 S at 2.74 to 3.19 Å", "U": "6 S at 2.55 Å [US₆ octahedron, angles 86 to 94°]", "S1": "4 Pm at 2.74 to 2.85 Å", "S2": "1 U at 2.55 Å and 3 Pm (1 at 2.87, 1 at 2.97 and 1 at 3.19 Å)"}, "lowest_mixture_of_other_formulas": [{"formula": "Pm2US5", "space_group": "Pnma", "share_of_atoms": 0.421, "formation_energy_eV_per_atom": -2.225, "structure_is_by_analogy": true}, {"formula": "PmS2", "space_group": "P2_1/c", "share_of_atoms": 0.316, "formation_energy_eV_per_atom": -2.071, "structure_is_from": "the Materials Project"}, {"formula": "Pm2S3", "space_group": "Pnma", "share_of_atoms": 0.263, "formation_energy_eV_per_atom": -2.428, "structure_is_by_analogy": true}], "energy_above_that_mixture_meV_per_atom": 76}, "structure": {"cell": {"a": 12.097, "c": 11.504}, "sites": [["Pm", "18f", 0.0455, 0.2679, 0.6343], ["U", "3a", 0, 0, 0], ["S", "18f", 0.0318, 0.218, 0.3947], ["S", "18f", 0.0524, 0.1976, 0.8805]], "relaxed_in": "r²SCAN+rVV10", "before_relaxation": {"source": "a calculated one from the Alexandria database", "space_group": "R-3", "cell": {"a": 12.151, "c": 11.597}, "sites": [["Pm", "18f", 0.0456, 0.2677, 0.6341], ["U", "3a", 0, 0, 0], ["S", "18f", 0.0322, 0.2193, 0.3958], ["S", "18f", 0.0517, 0.1979, 0.8813]]}}, "notes_on_the_results": {"notes": ["Through its 7 S, Pm shares edges with 8 Pm and 1 U, and corners with 2 Pm and 1 U. Through its 6 S, U shares edges with 6 Pm, and corners with 6 Pm.", "The formation energy is relative to double hcp Pm, α-U and orthorhombic S₈.", "Promethium and uranium have no stable isotopes, so this crystal is radioactive.", "No moments survive from a start with parallel spins.", "The band gap is indirect, from a point near k = (0.05, 0.34, 0.27) to the zone-boundary point k = (0, 1, 0.5). The least direct gap lies at a point near k = (0.05, 0.34, 0.27). Here k is in the reciprocal axes of the conventional cell.", "In VASP's r²SCAN, the gap with spin–orbit coupling is 0.68 eV, against 0.86 eV without it. Its band edges weren't searched for again with spin–orbit coupling, so its gap with that may be too wide.", "At its size, the gap in r²SCAN+rVV10 is typically 20 to 40% too narrow, by our tests, and can be under half the real one."]}, "run_times": {"relaxation_and_ground_state": ["The learned potential PET-OMat, first guess at the structure, which DFT may not use (19 atoms): 8 s on 4 vCPUs (Intel Xeon).", "Our DFT code, r²SCAN+rVV10 single point, 3 runs (19 atoms): from 8 s (3×3×3 k-mesh, spin-polarised) to 13 s (128 k-points) on 16 vCPUs (Intel Xeon), summing to 32 s.", "Our DFT code, r²SCAN+rVV10 relaxation (19 atoms, 54 k-points, 5 steps): 67 s on 16 vCPUs (Intel Xeon).", "Our DFT code, r²SCAN+rVV10 single point with band energies, 3 runs (19 atoms, 54 k-points): from 13 s (bands at 71 k-points) to 17 s (bands at 47 k-points) on 16 vCPUs (Intel Xeon), summing to 44 s."]}}